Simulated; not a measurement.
{"formula": "CaBeO2", "space_group": "P3_121", "property": "electric field gradients and quadrupole couplings", "method": {"name": "r²SCAN", "program": "dft", "known_error": "In our tests on 74 crystals, 83 quadrupole couplings of various elements lay typically 10% from the measured ones, and within 25% four times in five, though small ones can be far off."}, "notes": ["The gradients are for atoms at rest. Vzz is the tensor's principal value of largest size. A coupling is the size of eQVzz/h, for the isotope's tabulated quadrupole moment Q (Stone, IAEA, INDC(NDS)-0833, 2021).", "The remaining notes are on the crystal's structure and ground state.", "The gap in r²SCAN is typically 20 to 30% too narrow, by our tests."], "caution": "Some of these results are doubtful; see the notes after them.", "values": {"sites": {"Ca": {"Vzz_1e21_V_per_m2": 0.73, "asymmetry": 0.87, "isotope": "43Ca", "quadrupole_coupling_size_MHz": 0.723, "highest_NQR_line_MHz": 0.142}, "Be": {"Vzz_1e21_V_per_m2": -0.33, "asymmetry": 0.19, "isotope": "9Be", "quadrupole_coupling_size_MHz": 0.423, "highest_NQR_line_MHz": 0.213}, "O": {"Vzz_1e21_V_per_m2": 2.95, "asymmetry": 0.28, "Vzz_axis": "towards a neighbouring Be", "isotope": "17O", "quadrupole_coupling_size_MHz": 1.82, "highest_NQR_line_MHz": 0.539}}}, "structure": {"cell": {"a": 5.043, "c": 5.709}, "sites": [["Ca", "3a", 0.3486, 0, "1/3"], ["Be", "3b", 0.4397, 0, "5/6"], ["O", "6c", 0.1476, 0.7231, 0.9618]], "relaxed_in": "r²SCAN", "starting_structure": "a calculated one, made by putting other elements into a structure from the Materials Project or the Crystallography Open Database and relaxing it with the learned potential PET-OMat"}, "ground_state": {"method": "r²SCAN", "program": "dft", "energy_above_hull_meV_per_atom": 33, "magnetic_order": "none"}, "notes_on_the_results": {"notes": ["By Löwdin's projections, O's p orbital along the axis of Vzz holds 1.63 electrons, and the two across it 1.71 each on average. These counts move charge from anions to cations, so they compare only between sites with like neighbours, and to about 0.03 electron. In our tests an imbalance of under 0.2 electron followed the gradient poorly.", "Where the asymmetry is near 1, Vzz's sign and axis say little."]}, "run_times": {"this_property": ["r²SCAN single point with electric field gradients (12 atoms, 448 k-points): 18 s on 4 vCPUs (Intel Xeon).", "r²SCAN single point (12 atoms, 448 k-points): 25 s on 4 vCPUs (Intel Xeon).", "Together these used 2.9 vCPU-minutes."]}}